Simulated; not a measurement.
{"property": "how strain changes a point defect's energies", "host": "rock-salt ZrN", "formula": "ZrN", "defect": "a vacancy of Zr", "symbol": "v_Zr", "method": "Plane-wave PAW DFT, in a supercell of 128 sites with 6×6×6 k-points, Methfessel–Paxton smearing of 0.2 eV and the defect's own symmetry, at 0 K and without vibrations, dispersion or spin–orbit coupling. It started on that site and was rattled and relaxed, and no other site was searched. PBEsol relaxed the atoms to 0.005 eV/Å without strain, and to 0.01 at each strain of the series. r²SCAN and RPBE each moved the atoms again, without strain. Each method has its own lattice and elastic constants, and its cutoff's middle is 510 eV in PBEsol, 570 eV in r²SCAN and 510 eV in RPBE. Each relaxed cell was searched for lower electronic states of that symmetry. A strained one starts from the unstrained structure and magnetic order, so another form may come lower under strain. Dipoles come from the stress less the perfect supercell's, averaged over the defect's own symmetry.", "known_error": "On about 4×4×4 k-points the main method (PBEsol, or RPBE in Fe, Co and Ni) missed 63 measured volumes of solutes and vacancies in elemental metals by just over 25% of their mean size on average, with every clear sign right, which narrowly fails a mark that was set beforehand. It was worst in iron and for both vacancies that were checked, whose contractions came out about twice the measured ones. No compound was checked. The series' departures from straight lines depend on the k-mesh, and are unsure.", "definitions": "Strain and stress are positive in tension. The conventional cell's a lies along x and its b in the plane of x and y, and tensors are listed as xx, yy, zz, yz, xz and xy. The elastic dipole is minus the formation energy's slope in the strain, with the atoms' chemical potentials fixed. The relaxation volume is that energy's slope in the pressure, where 1 Å³ is 6.24 meV/GPa. It's the crystal's change of volume at a fixed number of sites. An atom's listed neighbours are only its nearest, and may leave out bonds that are over about a tenth longer. So these volumes and the series leave out the new site that a vacancy's atom may take elsewhere, which its formation volume and enthalpy would include. Under biaxial strain the crystal is a film on the named plane with a free face, and under uniaxial stress a bar along the named direction with free sides, both by linear elasticity.", "notes": [], "host_crystal": {"space_group": "Fm-3m", "a_b_c_Å": {"PBEsol": [4.552, 4.552, 4.552], "r²SCAN": [4.586, 4.586, 4.586], "RPBE": [4.619, 4.619, 4.619]}, "volume_per_atom_Å3": {"PBEsol": 11.79, "r²SCAN": 12.06, "RPBE": 12.32}, "bulk_modulus_GPa": {"PBEsol": 269, "r²SCAN": 262, "RPBE": 237}, "elastic_constants_in_PBEsol_GPa": {"C11": 582, "C12": 112, "C44": 124}}, "structure_in_PBEsol": {"point_group_within_0.04_Å": "m-3m", "in_words": "A site of Zr, which in the perfect crystal has 6 neighbours at a mean 2.28 Å, is empty, with 6 N at 2.35 Å from its middle.", "nearest_atoms_Å": ["N 2.35 0.00 0.00", "N 0.00 -2.35 0.00", "N 0.00 0.00 2.35", "N 0.00 2.35 0.00", "N 0.00 0.00 -2.35", "N -2.35 0.00 0.00"]}, "elastic_dipole_eV": {"PBEsol": [-5.1, -5.1, -5.1, 0.0, 0.0, 0.0], "r²SCAN": [-5.2, -5.2, -5.2, 0.0, 0.0, 0.0], "RPBE": [-4.8, -4.8, -4.8, 0.0, 0.0, 0.0]}, "relaxation_volume_Å3": {"PBEsol": -3.0, "r²SCAN": -3.2, "RPBE": -3.2}, "slopes_of_the_formation_energy": {"meV_per_%_of_biaxial_strain": {"(0 0 1)": {"PBEsol": 82, "r²SCAN": 82, "RPBE": 75}}, "meV_per_%_of_strain_under_uniaxial_stress": {"[1 0 0]": {"PBEsol": 34, "r²SCAN": 34, "RPBE": 31}}}, "agreement_of_the_methods": "Each of the defect's volumes and slopes has 3 methods. Of the 3 that aren't close to zero, they agree on every sign, and their range is a median 9% of the largest size.", "series_in_PBEsol": {"hydrostatic_pressure": {"volume_change_%": [-1.5, 0.0, 1.5], "pressure_GPa": [4.17, 0.0, -3.89], "defect": {"change_in_formation_energy_meV": [-83, 0, 71], "mean_distance_from_an_empty_site_of_Zr_to_its_neighbours_Å": [2.335, 2.354, 2.372]}}, "biaxial_strain_on_(0 0 1)": {"strain_%": [-2.0, -1.0, 0.0, 1.0, 2.0], "stress_GPa": [-14.84, -6.95, 0.0, 6.1, 11.43], "volume_change_per_unit_strain": 1.61, "defect": {"change_in_formation_energy_meV": [-247, -104, 0, 62, 90], "mean_distance_from_an_empty_site_of_Zr_to_its_neighbours_Å": [2.314, 2.333, 2.354, 2.374, 2.395]}}, "uniaxial_stress_along_[1 0 0]": {"strain_%": [-1.0, 0.0, 1.0], "stress_GPa": [-5.77, 0.0, 5.15], "volume_change_per_unit_strain": 0.68, "defect": {"change_in_formation_energy_meV": [-46, 0, 24], "mean_distance_from_an_empty_site_of_Zr_to_its_neighbours_Å": [2.345, 2.354, 2.362]}}}, "run_times": ["PBEsol relaxation, in the DFT code (127 atoms): 51 s on 32 vCPUs (Intel Xeon).", "PBEsol relaxation and search for lower states of the perfect supercell, in the DFT code (128 atoms): 114 s on 32 vCPUs (Intel Xeon).", "PBEsol relaxation and search for lower states, in the DFT code (127 atoms): 180 s on 32 vCPUs (AMD EPYC).", "PBEsol relaxations and searches for lower states under strain of the perfect supercell, in the DFT code, 3 runs (128 atoms): 236 to 870 s each on 32 vCPUs (AMD EPYC, Intel Xeon).", "PBEsol relaxations and searches for lower states under strain, in the DFT code, 3 runs (127 atoms): 628 to 1,728 s each on 32 vCPUs (AMD EPYC, Intel Xeon).", "r²SCAN relaxation and search for lower states of the perfect supercell, in the DFT code (128 atoms): 167 s on 32 vCPUs (Intel Xeon).", "r²SCAN relaxation and search for lower states, in the DFT code (127 atoms): 1,297 s on 32 vCPUs (Intel Xeon).", "RPBE relaxation and search for lower states of the perfect supercell, in the DFT code (128 atoms): 165 s on 32 vCPUs (Intel Xeon).", "RPBE relaxation and search for lower states, in the DFT code (127 atoms): 501 s on 32 vCPUs (Intel Xeon)."]}